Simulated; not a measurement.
{"formula": "CeAuI5", "space_group": "C2/c", "property": "Bader charges", "method": {"name": "r²SCAN+rVV10, with Bader's analysis of the density", "program": "our DFT code", "known_error": "In our tests on over 100 crystals, our DFT code's and VASP's mean charges of an element differed by 0.01 e in the median, and by about 0.3 e at most, in perchlorates, where our DFT code's match a calculation with all the electrons."}, "notes": ["Sites are numbered by element in the order of the structure's list, and are given only where an element's atoms differ by 0.05 e or more.", "A Bader charge is not an oxidation state: in a salt it's usually smaller, and in an alloy it also counts how the atoms share the space.", "Our own script averages the atoms' charges, and gives any maximum of the density on a bond between two like atoms of a non-metal or metalloid to those atoms.", "The values leave out spin–orbit coupling.", "The remaining notes are on the crystal's structure and ground state.", "r²SCAN leaves the 4f electron of trivalent Ce at the Fermi level, which can make an insulator a metal. A partly filled 4f shell has several states in r²SCAN, and a calculation can end in one that is up to 0.1 eV per atom above the lowest."], "caution": "The crystal's structure or ground state is in some doubt; see the notes after the results.", "structure": {"cell": {"a": 11.589, "b": 10.165, "c": 11.184, "beta": 117.23}, "sites": [["Ce", "4c", 0.25, 0.25, 0], ["Au", "4e", 0, 0.5885, 0.25], ["I", "4e", 0, 0.8536, 0.25], ["I", "8f", 0.1212, 0.1976, 0.1676], ["I", "8f", 0.1691, 0.4616, 0.4692]], "relaxed_in": "r²SCAN+rVV10", "starting_structure": "a calculated one from the Alexandria database"}, "values": {"mean_charges_e": {"Ce": 1.81, "Au": -0.07, "I": -0.35}, "charges_of_unlike_sites_e": {"I1": -0.31, "I2": -0.46, "I3": -0.25}, "mean_basin_volumes_Å3": {"Ce": 20.0, "Au": 29.3, "I": 47.9}}, "ground_state": {"method": "r²SCAN+rVV10", "program": "our DFT code", "energy_above_hull_meV_per_atom": 108, "magnetic_order": "none"}, "notes_on_the_results": {"notes": ["The remaining notes are on the crystal's structure and ground state.", "In our tests on compounds of Rh, Ir, Pd, Pt or Au with oxygen or a halogen, so narrow a gap in r²SCAN+rVV10 was typically 45 to 65% narrower than HSE06's, which may itself be too wide.", "Its Ce comes out tetravalent, with no moment, which is doubtful in a compound without N, O, F or Cl: in our tests Ce was trivalent in all 30 such compounds that had a gap and a measured structure, though most of their formulas ask for that. So the real crystal, if it exists, may have moments on Ce, and then a narrower gap or none, whatever the method's usual error."]}, "run_times": {"this_property": ["Our DFT code, r²SCAN+rVV10 single point with Bader charges (14 atoms, 64 k-points): 1.9 min on 16 vCPUs (Intel Xeon)."]}}